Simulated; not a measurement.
{"formula": "C10H12ClNO3S", "space_group": "P-1", "property": "electric field gradients and quadrupole couplings", "method": {"name": "r²SCAN+rVV10", "program": "dft", "known_error": "In our tests on 74 crystals, 83 quadrupole couplings of various elements lay typically 10% from the measured ones, and within 25% four times in five, though small ones can be far off."}, "notes": ["The gradients are for atoms at rest. Vzz is the tensor's principal value of largest size. A coupling is the size of eQVzz/h, for the isotope's tabulated quadrupole moment Q (Stone, IAEA, INDC(NDS)-0833, 2021). A site's number counts its element's sites in the structure's order.", "Our tests had no ²H, and no ¹⁴N in a molecule. Where water or a CH₃, NH₃ or NH₄ group turns, a measured coupling is an average, and can be far smaller.", "The remaining notes are on the crystal's structure and ground state.", "In a crystal of molecules, the gap in r²SCAN+rVV10 was typically 35 to 45% narrower than by G₀W₀ in our tests."], "caution": "Some of these results are doubtful; see the notes after them.", "structure": {"cell": {"a": 8.127, "b": 8.633, "c": 8.852, "alpha": 92.37, "beta": 103.71, "gamma": 110.18}, "sites": [["C", "2i", -0.0077, 0.0208, 0.2145], ["C", "2i", 0.0279, 0.2242, 0.4279], ["C", "2i", 0.1041, 0.1553, 0.3295], ["C", "2i", 0.1584, 0.8423, 0.5895], ["C", "2i", 0.1936, 0.0451, 0.8023], ["C", "2i", 0.2118, 0.6887, 0.2008], ["C", "2i", 0.2682, 0.9764, 0.7042], ["C", "2i", 0.2933, 0.4499, 0.1335], ["C", "2i", 0.3148, 0.6704, 0.955], ["C", "2i", 0.336, 0.6331, 0.1232], ["H", "2i", 0.0519, 0.9692, 0.1381], ["H", "2i", 0.0717, 0.6391, 0.1276], ["H", "2i", 0.217, 0.7882, 0.514], ["H", "2i", 0.1733, 0.6121, 0.886], ["H", "2i", 0.277, 0.1483, 0.8936], ["H", "2i", 0.2141, 0.6472, 0.3157], ["H", "2i", 0.2573, 0.8243, 0.216], ["H", "2i", 0.3562, 0.8046, 0.9534], ["H", "2i", 0.4133, 0.0244, 0.7167], ["H", "2i", 0.3986, 0.6264, 0.8978], ["H", "2i", 0.4446, 0.5208, 0.3673], ["H", "2i", 0.4771, 0.698, 0.1926], ["O", "2i", 0.196, 0.3367, 0.0297], ["O", "2i", 0.3686, 0.1295, 0.2281], ["O", "2i", 0.4482, 0.2704, 0.4986], ["N", "2i", 0.3749, 0.4213, 0.2813], ["S", "2i", 0.3376, 0.2351, 0.3383], ["Cl", "2i", 0.1579, 0.3933, 0.571]], "relaxed_in": "r²SCAN+rVV10", "starting_structure": "a measured one from the Crystallography Open Database"}, "values": {"sites": {"C1": {"Vzz_1e21_V_per_m2": 3.4, "asymmetry": 0.38}, "C2": {"Vzz_1e21_V_per_m2": -3.21, "asymmetry": 0.63}, "C3": {"Vzz_1e21_V_per_m2": -1.72, "asymmetry": 0.62}, "C4": {"Vzz_1e21_V_per_m2": 2.56, "asymmetry": 0.38}, "C5": {"Vzz_1e21_V_per_m2": 3.14, "asymmetry": 0.13}, "C6": {"Vzz_1e21_V_per_m2": 1.26, "asymmetry": 0.33}, "C7": {"Vzz_1e21_V_per_m2": 3.61, "asymmetry": 0.11}, "C8": {"Vzz_1e21_V_per_m2": 3.92, "asymmetry": 0.91}, "C9": {"Vzz_1e21_V_per_m2": 0.82, "asymmetry": 0.15}, "C10": {"Vzz_1e21_V_per_m2": 0.78, "asymmetry": 0.89}, "H1": {"Vzz_1e21_V_per_m2": 2.85, "asymmetry": 0.04, "isotope": "2H", "quadrupole_coupling_size_MHz": 0.197, "highest_NQR_line_MHz": 0.15}, "H2": {"Vzz_1e21_V_per_m2": 2.72, "asymmetry": 0.03, "isotope": "2H", "quadrupole_coupling_size_MHz": 0.188, "highest_NQR_line_MHz": 0.142}, "H3": {"Vzz_1e21_V_per_m2": 2.88, "asymmetry": 0.07, "isotope": "2H", "quadrupole_coupling_size_MHz": 0.199, "highest_NQR_line_MHz": 0.153}, "H4": {"Vzz_1e21_V_per_m2": 2.81, "asymmetry": 0.04, "isotope": "2H", "quadrupole_coupling_size_MHz": 0.194, "highest_NQR_line_MHz": 0.148}, "H5": {"Vzz_1e21_V_per_m2": 2.85, "asymmetry": 0.06, "isotope": "2H", "quadrupole_coupling_size_MHz": 0.197, "highest_NQR_line_MHz": 0.15}, "H6": {"Vzz_1e21_V_per_m2": 2.82, "asymmetry": 0.06, "isotope": "2H", "quadrupole_coupling_size_MHz": 0.195, "highest_NQR_line_MHz": 0.149}, "H7": {"Vzz_1e21_V_per_m2": 2.76, "asymmetry": 0.04, "isotope": "2H", "quadrupole_coupling_size_MHz": 0.191, "highest_NQR_line_MHz": 0.145}, "H8": {"Vzz_1e21_V_per_m2": 2.81, "asymmetry": 0.03, "isotope": "2H", "quadrupole_coupling_size_MHz": 0.195, "highest_NQR_line_MHz": 0.147}, "H9": {"Vzz_1e21_V_per_m2": 2.86, "asymmetry": 0.06, "isotope": "2H", "quadrupole_coupling_size_MHz": 0.198, "highest_NQR_line_MHz": 0.151}, "H10": {"Vzz_1e21_V_per_m2": 2.84, "asymmetry": 0.04, "isotope": "2H", "quadrupole_coupling_size_MHz": 0.197, "highest_NQR_line_MHz": 0.149}, "H11": {"Vzz_1e21_V_per_m2": 3.1, "asymmetry": 0.22, "isotope": "2H", "quadrupole_coupling_size_MHz": 0.214, "highest_NQR_line_MHz": 0.172}, "H12": {"Vzz_1e21_V_per_m2": 2.65, "asymmetry": 0.05, "isotope": "2H", "quadrupole_coupling_size_MHz": 0.183, "highest_NQR_line_MHz": 0.14}, "O1": {"Vzz_1e21_V_per_m2": -16.0, "asymmetry": 0.07, "isotope": "17O", "quadrupole_coupling_size_MHz": 9.9, "highest_NQR_line_MHz": 2.97}, "O2": {"Vzz_1e21_V_per_m2": 11.4, "asymmetry": 0.16, "isotope": "17O", "quadrupole_coupling_size_MHz": 7.07, "highest_NQR_line_MHz": 2.11}, "O3": {"Vzz_1e21_V_per_m2": 12.2, "asymmetry": 0.1, "isotope": "17O", "quadrupole_coupling_size_MHz": 7.57, "highest_NQR_line_MHz": 2.27}, "N": {"Vzz_1e21_V_per_m2": -8.46, "asymmetry": 0.43, "isotope": "14N", "quadrupole_coupling_size_MHz": 4.18, "highest_NQR_line_MHz": 3.59}, "S": {"Vzz_1e21_V_per_m2": 5.52, "asymmetry": 0.08, "isotope": "33S", "quadrupole_coupling_size_MHz": 9.27, "highest_NQR_line_MHz": 4.64}, "Cl": {"Vzz_1e21_V_per_m2": 36.2, "asymmetry": 0.15, "Vzz_axis": "towards a neighbouring C", "isotope": "35Cl", "quadrupole_coupling_size_MHz": 71.5, "highest_NQR_line_MHz": 35.9}}}, "ground_state": {"method": "r²SCAN+rVV10", "program": "dft", "energy_above_hull_meV_per_atom": 245, "magnetic_order": "none"}, "notes_on_the_results": {"notes": ["By Löwdin's projections, Cl's p orbital along the axis of Vzz holds 1.26 electrons, and the two across it 1.93 each on average. These counts move charge from anions to cations, so they compare only between sites with like neighbours, and to about 0.03 electron. In our tests such counts followed large changes of a gradient, but not always those of about 10%.", "Where the asymmetry is near 1, Vzz's sign and axis say little.", "The remaining notes are on the crystal's structure and ground state.", "Its volume ends 7% smaller than in the measured structure from which it began. The calculation leaves out thermal and zero-point expansion."]}, "run_times": {"this_property": ["r²SCAN+rVV10 single point with electric field gradients (56 atoms, 80 k-points): 33 s on 16 vCPUs (AMD EPYC).", "r²SCAN+rVV10 single point (56 atoms, 80 k-points): 61 s on 16 vCPUs (Intel Xeon).", "Together these used 25 vCPU-minutes."]}}